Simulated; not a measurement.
{"formula": "Ca3Bi4", "space_group": "Cmcm", "property": "orbital make-up of the electronic states", "method": {"name": "r²SCAN+rVV10, with Löwdin's projections of the states", "program": "our DFT code", "known_error": "In our tests on 61 crystals, our DFT code and VASP agreed within 0.05 eV on a centre and 1 point on a share nine times in ten, but another choice of orbitals often changes a share by 10 to 60% of itself, and typically moves a centre by 0.1 eV, or by 0.3 for an early metal's d and 0.7 for a metal's p."}, "notes": ["Our DFT code projects the states on free atoms' orbitals, made orthogonal by Löwdin's method, and our own script averages over energy, so counts and shares are approximate.", "A shell's centre is the mean energy of the middle 80% of its filled states, over all its element's atoms, and its marks are the means around their 10% and 90% points. Its count includes its share of the bonds, so a formally empty shell has one too.", "Energies are from the Fermi level, and states are counted down to −17 eV. A shell may have gaps between its marks, so its centre is a mean and needn't be a level. Weight in a distant band can pull a mark far out, and the centre too.", "Densities of states are of both spins, and are converged to about 5%, except beside narrow peaks and in dips. Those at the Fermi level are averaged over about 0.1 eV, so beside a steep edge they take in its tail.", "The rest of the states lies in shells that aren't named, such as most elements' outer s, or in no orbital, as between the atoms. Most metals' empty p shells aren't projected on, so their neighbours' counts and shares take in part of that weight.", "The empty d shell of Ca is projected on for the shares, and not for the counts.", "The d shell of Ca is wide enough to take in part of the neighbours' states, so its weight at the Fermi level can be too high.", "These states are calculated without spin–orbit coupling, which would split Bi 6p."], "values": {"filled_shells": {"Bi 6s": {"electrons_per_atom": 1.9, "centre_eV": -10.82, "lower_mark_eV": -12.1, "upper_mark_eV": -7.5}, "Bi 6p": {"electrons_per_atom": 4.0, "centre_eV": -2.36, "lower_mark_eV": -4.5, "upper_mark_eV": -0.7}}, "states_at_the_fermi_level_per_eV_per_atom": 0.38, "mean_states_per_eV_per_atom_in_ranges_from_the_fermi_level": {"−1.5 to 0 eV": 0.51, "−0.3 to 0 eV": 0.4, "0 to 0.3 eV": 0.45, "0 to 1.5 eV": 0.36}, "shares_at_the_fermi_level_percent": {"Bi 6p": 68, "Ca 3d": 24, "Bi 6s": 3, "the rest": 5}, "states_at_the_fermi_level_per_eV_per_atom_of_its_element": {"Ca 3d": 0.21, "Bi 6s": 0.021, "Bi 6p": 0.45}}, "structure": {"cell": {"a": 4.451, "b": 12.138, "c": 16.527}, "sites": [["Ca", "4c", 0, 0.0854, 0.25], ["Ca", "8f", 0, 0.3445, 0.0965], ["Bi", "4a", 0, 0, 0], ["Bi", "4c", 0, 0.8188, 0.25], ["Bi", "8f", 0, 0.3621, 0.6087]], "relaxed_in": "r²SCAN+rVV10", "starting_structure": "a calculated one from the Alexandria database"}, "ground_state": {"method": "r²SCAN+rVV10", "program": "our DFT code", "energy_above_hull_meV_per_atom": 48, "magnetic_order": "none"}, "notes_on_the_results": {"notes": ["Within 1.5 eV of the Fermi level the density of states, per eV and atom and averaged over about 0.1 eV, is highest (0.79) at the lower end of that range. Within 1.5 eV of the Fermi level it is lowest (0.083) at +0.80 eV."]}, "run_times": {"this_property": ["Our DFT code, r²SCAN+rVV10 single point with density of states, 2 runs (14 atoms, 243 k-points, 1,024-point k-mesh for the density of states): 76 to 79 s each on 16 vCPUs (AMD EPYC).", "Of these, the runs added for the analysis of the shells (methods run: r²SCAN+rVV10) used 21 vCPU-minutes.", "Of these, the runs added for the analysis of the Fermi level (methods run: r²SCAN+rVV10) used 20 vCPU-minutes.", "A calculation may also rest on runs that weren't added for it."]}}